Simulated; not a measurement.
{"formula": "BaMg3Cu", "space_group": "Pm-3m", "property": "relaxed structure and formation energy", "method": {"name": "r²SCAN", "program": "dft", "known_error": "On alloys and other crystals with few anions or none in our tests, it missed measured formation enthalpies by 0.05 eV per atom and volumes by 1.5% on average. Its competing phases and elements may have used any of our builds. Put on one zero, their energies agreed within 0.13 meV per atom in nine of ten, but about one magnetic run in fifty ended in another state."}, "notes": ["A learned potential took the relaxation's first steps, and DFT finished it. No distortion of lower symmetry was looked for, except any that an order of spins or orbitals brings, so the crystal may be unstable against one.", "The hull is built from a list of measured and predicted phases of these elements, in the same method. Most of those were relaxed by a learned potential and then loosely by DFT, which in a few left the potential's cell as it was.", "In our tests the cohesive energies of 22 transition metals missed by 0.4 eV per atom on average, and a compound carries its elements' errors in proportion.", "The states at the Fermi level are averaged over about 0.1 eV.", "The formation energy is relative to bcc Ba, hcp Mg and fcc Cu.", "Our list of phases has no other structure of this formula, so none was compared.", "r²SCAN can give a metal moments that are too large, or that the real one lacks, and can choose the wrong order."], "structure": {"cell": {"a": 5.128}, "sites": [["Ba", "1a", 0, 0, 0], ["Mg", "3c", 0, 0.5, 0.5], ["Cu", "1b", 0.5, 0.5, 0.5]], "relaxed_in": "r²SCAN", "before_relaxation": {"source": "a calculated one from the Alexandria database", "space_group": "Pm-3m", "cell": {"a": 5.153}, "sites": [["Ba", "1a", 0, 0, 0], ["Mg", "3c", 0, 0.5, 0.5], ["Cu", "1b", 0.5, 0.5, 0.5]]}}, "values": {"formation_energy_eV_per_atom": -0.032, "energy_above_hull_meV_per_atom": 70, "cohesive_energy_eV_per_atom": 2.24, "band_gap_eV": 0.0, "states_at_fermi_level_per_eV_per_atom": 0.33, "unenhanced_sommerfeld_coefficient_mJ_per_K2_per_mol_of_atoms": 0.78, "density_g_per_cm3": 3.37, "volume_Å3_per_atom": 26.97, "magnetic_order": "ferromagnetic", "kind_of_order_is_decided_in_this_method": true, "net_moment_μB_per_formula_unit": 0.89, "dimensions_of_bonding": 3, "is_polar": false, "nearest_neighbours_Å": {"Mg–Cu": 2.56, "Ba–Mg": 3.63}, "neighbours": {"Ba": "12 Mg at 3.63 Å [cuboctahedron]", "Mg": "2 Cu at 2.56 Å (180° apart), 4 Ba at 3.63 Å and 8 Mg at 3.63 Å", "Cu": "6 Mg at 2.56 Å [octahedron]"}, "lowest_mixture_of_other_formulas": [{"formula": "BaMg2", "space_group": "P6_3/mmc", "share_of_atoms": 0.6, "formation_energy_eV_per_atom": -0.097, "structure_is_from": "the Materials Project"}, {"formula": "MgCu2", "space_group": "Fd-3m", "share_of_atoms": 0.2, "formation_energy_eV_per_atom": -0.126, "structure_is_from": "the Materials Project"}, {"formula": "Mg2Cu", "space_group": "Fddd", "share_of_atoms": 0.2, "formation_energy_eV_per_atom": -0.095, "structure_is_from": "the Materials Project"}], "energy_above_that_mixture_meV_per_atom": 70}, "run_times": {"relaxation_and_ground_state": ["The learned potential PET-MAD, first guess at the structure, which DFT may not use (5 atoms): 17 s on 4 vCPUs (AMD EPYC).", "r²SCAN single point, 8 runs: from 6 s (5 atoms, 256 k-points, spin-polarised, light settings) to 39 s (10 atoms, 128 k-points, spin-polarised, light settings) on 4 vCPUs, summing to 2.1 min.", "r²SCAN single point (20 atoms, 64 k-points, spin-polarised, light settings): 14 s on 16 vCPUs (AMD EPYC).", "r²SCAN relaxation (5 atoms, 250 k-points, spin-polarised, 4 steps): 11 s on 4 vCPUs (Intel Xeon).", "r²SCAN single point with band energies (5 atoms, 686 k-points, bands at 78 k-points, spin-polarised): 18 s on 4 vCPUs (AMD EPYC).", "Together these used 15 vCPU-minutes."]}}